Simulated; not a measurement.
{"material": "amorphous SiO₂/largely crystalline HfO₂ with an oxide layer of 50% Cs and 50% Sc", "family": "dipole layers between amorphous silica and largely crystalline hafnia", "design": {"dopant": "Cs", "codopant": "Sc", "share": 50}, "added_cations_1e14_per_cm2": {"Cs": 3.63, "Sc": 3.63}, "method": "Learned potentials made this structure. NEP89 quenched the two films, and PET-MAD relaxed them, and then, with every mass set to 25 u, melted the middle of the stack at 5000 K, held it at 3200 K for 4.5 ps, cooled it to 1400 K in 9 ps and then to 100 K, and relaxed it. r²SCAN at 500 eV (PAW, Γ point, dipole correction) then relaxed it for up to 12 steps, towards 0.12 eV/Å. Atoms tagged 0 stayed where the potentials put them, and those tagged 2 moved as one body. The undoped stacks' and crystalline oxides' values were calculated beforehand in the DFT code, with the same PAW files. A threshold shift is the vacuum step of a blank, which is the same stack with a layer of HfO₂, less this stack's.", "check_against_measurements": "This method missed its check: for six elements, differences between mean shifts were 0.32 V off, where 0.25 was allowed and predicting no change gives 0.44. That supports a large change's direction, and not its size. The other quantities are unchecked. No measured shift was compared for Cs. Measured with Sc alone, in other stacks: −0.05 V for a whole film of its oxide, with fixed charge taken out (Adachi et al., ECS Transactions 11(4), 157, 2007).", "limits": "There is no silicon channel, gate metal or fixed charge, and the layer was put at the interface by hand. The potentials have no explicit long-range electrostatics. PET-MAD's energies favour large dipoles more than r²SCAN's do, so it probably exaggerates differences between layers. The slab's free faces can set its gap. The melt's height is fixed by an assumed volume for each oxide, which the added thickness mostly repeats.", "note": "This is one small glass. Its step scatters from glass to glass by 0.6 to 1.2 V, depending on the layer, so only the mean of many is a prediction. A state's shares are as the DFT code divides it among the atoms, and another division would give other shares.", "zero_of_the_shifts": "The blank only adds HfO₂ to HfO₂, which should shift nothing, yet its vacuum step lies 0.26 ± 0.05 V from that of the stack with no layer, for an unknown cause. So the zero of these shifts is unsure by about that much, and those from the blank were mostly more negative than the measured ones.", "threshold_shift_of_all_cells_V": {"mean": -1.004, "standard_error": 0.094, "cells": 127, "mean_from_the_stack_with_no_layer": -0.738}, "r2SCAN": {"vacuum_step_hafnia_less_silica_eV": -1.608, "slab_gap_eV": 3.53, "highest_filled_state_shares": {"O": 0.94, "Si": 0.05, "Hf": 0.0, "Sc": 0.0, "Cs": 0.01}, "lowest_empty_state_shares": {"O": 0.39, "Si": 0.0, "Hf": 0.61, "Sc": 0.0, "Cs": 0.0}, "threshold_shift_V": 0.18, "largest_force_left_eV_per_angstrom": 0.071, "dopants": {"Cs": {"effective_coordination_number": 6.42, "oxygen_bond_angstrom": 3.145, "share_of_its_oxygens_on_Si": 0.52, "share_of_its_oxygens_on_Hf": 0.64}, "Sc": {"effective_coordination_number": 5.05, "oxygen_bond_angstrom": 2.086, "share_of_its_oxygens_on_Si": 0.16, "share_of_its_oxygens_on_Hf": 0.95}}, "Si_O_Si_bridges": 44, "oxygens_on_one_Si": 8, "O_O_bonds": 0}, "structure_from_the_learned_potentials": {"cell_angstrom": [10.5, 10.5, 30.0], "elements": "O Si Si Si O O O Si O O O Si Si O Si O Si Si Si O Si O O Si O O O Si Si O O O O O Si O O Si O O Si O O O O Si O O Si O O O O Si O Si O O O Si Si O O Si O O O O O O O O O O O O O O O Hf O O O Hf O O O Hf O O Hf O Hf O O O O Hf O O O Hf O O Hf O O Hf Hf Hf O O O Hf O Hf O O O O O Hf Hf Hf Hf O O O Hf Hf O O Hf O O O Hf Hf Hf O Hf O O O Sc O Sc O O Cs Cs Sc O Sc Cs O O Cs O O", "tags": "0011110000011011100100011010011000111010011111001101010011111000110111101221211111121212122121112112222112212112212122121212211112221222112122211111111111111111", "positions_angstrom": [[3.377, 3.662, 6.102], [4.443, 4.417, 7.086], [7.162, 6.51, 9.277], [6.476, 8.911, 17.647], [8.378, 3.974, 11.733], [0.381, 5.245, 11.727], [4.053, 10.207, 8.551], [3.452, 9.07, 7.548], [10.32, 10.194, 5.916], [0.429, 7.787, 7.199], [9.6, 4.135, 7.414], [3.68, 8.045, 12.154], [4.832, 9.901, 10.029], [0.727, 4.237, 5.458], [3.853, 0.514, 12.666], [4.426, 0.53, 11.134], [0.91, 6.521, 12.611], [1.226, 7.245, 8.547], [0.24, 4.218, 8.532], [3.778, 4.456, 13.872], [5.361, 7.169, 7.03], [0.87, 9.965, 8.371], [9.397, 2.346, 5.425], [9.561, 7.985, 10.867], [0.812, 1.095, 10.27], [4.699, 8.564, 6.644], [8.96, 0.016, 9.392], [9.644, 3.925, 5.827], [10.428, 0.563, 9.046], [2.209, 7.359, 12.029], [8.694, 9.25, 11.447], [4.219, 6.012, 6.963], [7.773, 5.666, 8.058], [6.551, 6.678, 6.038], [1.617, 1.94, 11.375], [5.666, 3.149, 10.612], [10.11, 3.644, 9.863], [0.819, 9.331, 6.871], [4.625, 1.459, 13.728], [2.749, 7.837, 8.386], [1.814, 3.294, 6.305], [8.4, 7.22, 10.015], [2.289, 1.04, 12.546], [3.768, 9.404, 13.08], [6.043, 4.57, 12.742], [4.509, 5.213, 12.64], [6.019, 4.172, 6.693], [0.948, 5.666, 8.644], [7.86, 10.444, 10.597], [6.449, 9.86, 9.916], [9.992, 1.498, 7.792], [10.091, 7.48, 12.36], [1.41, 1.772, 5.895], [4.13, 3.65, 10.2], [2.364, 9.515, 6.42], [7.235, 5.285, 6.548], [4.596, 6.841, 12.85], [2.822, 2.755, 10.616], [0.39, 7.863, 9.889], [10.005, 3.924, 11.442], [6.784, 4.152, 11.312], [4.112, 3.984, 8.611], [5.928, 7.349, 8.558], [10.37, 1.303, 6.211], [6.622, 5.487, 10.403], [0.405, 2.757, 12.159], [1.483, 3.366, 7.903], [5.708, 7.498, 17.335], [4.277, 8.492, 10.707], [7.655, 1.191, 11.509], [3.904, 4.964, 11.163], [8.346, 4.826, 5.432], [8.695, 9.055, 20.607], [3.377, 5.335, 22.758], [10.376, 0.084, 22.754], [8.754, 6.603, 20.945], [6.876, 7.862, 22.567], [9.412, 3.459, 18.354], [1.336, 3.867, 20.022], [3.318, 8.028, 20.487], [3.742, 9.617, 19.307], [10.373, 1.112, 18.875], [1.588, 9.16, 20.703], [10.377, 3.861, 24.143], [1.74, 6.628, 20.845], [8.625, 2.567, 24.515], [8.599, 1.258, 20.823], [1.627, 1.197, 23.037], [3.027, 1.646, 18.807], [5.126, 7.819, 24.523], [3.377, 3.859, 24.14], [2.126, 9.899, 17.267], [5.128, 1.196, 23.037], [10.455, 6.345, 18.919], [1.578, 1.461, 20.896], [8.001, 9.268, 17.252], [3.375, 2.608, 22.554], [8.716, 10.302, 19.068], [6.214, 3.548, 18.814], [1.63, 5.007, 24.574], [3.377, 0.081, 22.751], [8.627, 6.453, 23.054], [1.626, 2.567, 24.508], [7.488, 5.064, 17.26], [1.888, 5.47, 18.873], [8.627, 10.264, 24.571], [10.378, 5.337, 22.762], [7.022, 7.739, 20.545], [10.376, 9.116, 24.15], [1.652, 0.001, 19.185], [3.173, 7.552, 15.724], [5.127, 2.566, 24.509], [10.369, 2.612, 22.556], [5.534, 5.337, 18.046], [5.127, 5.006, 24.573], [10.437, 7.85, 20.39], [10.368, 7.863, 22.568], [8.624, 7.82, 24.529], [10.443, 9.152, 18.797], [6.875, 2.61, 22.555], [6.543, 9.234, 19.262], [8.626, 1.2, 23.04], [6.99, 2.513, 20.382], [5.129, 6.448, 23.051], [6.878, 3.859, 24.142], [7.215, 1.3, 18.6], [5.065, 1.792, 20.697], [3.155, 7.129, 18.611], [3.638, 8.626, 17.248], [3.377, 9.115, 24.146], [6.879, 5.335, 22.759], [1.628, 10.262, 24.568], [10.195, 2.661, 20.21], [5.126, 10.262, 24.569], [1.624, 7.82, 24.521], [8.629, 5.008, 24.575], [5.118, 2.993, 15.087], [3.169, 2.834, 20.37], [6.877, 9.114, 24.149], [8.514, 3.854, 20.632], [1.627, 6.449, 23.051], [6.878, 0.082, 22.754], [3.374, 7.86, 22.566], [5.082, 7.123, 20.967], [2.837, 5.687, 15.366], [4.592, 2.024, 16.651], [4.933, 1.036, 18.305], [5.316, 9.916, 17.045], [3.775, 4.537, 19.322], [7.238, 6.49, 14.69], [8.172, 0.467, 14.019], [7.668, 3.099, 17.313], [4.79, 4.818, 16.237], [8.688, 5.277, 19.12], [0.046, 7.944, 16.168], [1.225, 6.079, 14.112], [6.884, 6.23, 19.325], [1.494, 2.183, 16.109], [1.846, 5.067, 16.967], [7.029, 2.846, 15.42]]}, "structure_after_r2SCAN": {"cell_angstrom": [10.5, 10.5, 30.0], "elements": "O Si Si Si O O O Si O O O Si Si O Si O Si Si Si O Si O O Si O O O Si Si O O O O O Si O O Si O O Si O O O O Si O O Si O O O O Si O Si O O O Si Si O O Si O O O O O O O O O O O O O O O Hf O O O Hf O O O Hf O O Hf O Hf O O O O Hf O O O Hf O O Hf O O Hf Hf Hf O O O Hf O Hf O O O O O Hf Hf Hf Hf O O O Hf Hf O O Hf O O O Hf Hf Hf O Hf O O O Sc O Sc O O Cs Cs Sc O Sc Cs O O Cs O O", "tags": "0011110000011011100100011010011000111010011111001101010011111000110111101221211111121212122121112112222112212112212122121212211112221222112122211111111111111111", "positions_angstrom": [[3.377, 3.662, 6.102], [4.443, 4.417, 7.086], [7.15, 6.51, 9.266], [6.35, 9.211, 17.244], [8.328, 4.029, 11.74], [0.314, 5.312, 11.608], [4.053, 10.207, 8.551], [3.452, 9.07, 7.548], [10.32, 10.194, 5.916], [0.429, 7.787, 7.199], [9.6, 4.135, 7.414], [3.615, 8.117, 12.132], [4.817, 9.934, 10.019], [0.727, 4.237, 5.458], [3.809, 0.586, 12.617], [4.379, 0.583, 11.088], [0.845, 6.572, 12.51], [1.226, 7.245, 8.547], [0.24, 4.218, 8.532], [3.596, 4.47, 13.67], [5.361, 7.169, 7.03], [0.87, 9.965, 8.371], [9.397, 2.346, 5.425], [9.514, 8.042, 10.826], [0.777, 1.118, 10.284], [4.699, 8.564, 6.644], [8.972, -0.038, 9.354], [9.644, 3.925, 5.827], [10.428, 0.563, 9.046], [2.143, 7.445, 11.974], [8.633, 9.294, 11.429], [4.219, 6.012, 6.963], [7.773, 5.666, 8.058], [6.551, 6.678, 6.038], [1.563, 2.006, 11.37], [5.597, 3.166, 10.644], [10.067, 3.638, 9.843], [0.819, 9.331, 6.871], [4.606, 1.549, 13.631], [2.749, 7.837, 8.386], [1.814, 3.294, 6.305], [8.357, 7.257, 10.003], [2.245, 1.105, 12.532], [3.723, 9.482, 13.042], [5.942, 4.628, 12.711], [4.414, 5.282, 12.542], [6.019, 4.172, 6.693], [0.948, 5.666, 8.644], [7.855, 10.493, 10.544], [6.43, 9.906, 9.908], [9.992, 1.498, 7.792], [10.029, 7.535, 12.316], [1.41, 1.772, 5.895], [4.086, 3.689, 10.189], [2.364, 9.515, 6.42], [7.235, 5.285, 6.548], [4.499, 6.894, 12.835], [2.761, 2.831, 10.624], [0.354, 7.878, 9.866], [9.945, 3.97, 11.409], [6.733, 4.167, 11.308], [4.112, 3.984, 8.611], [5.928, 7.349, 8.558], [10.37, 1.303, 6.211], [6.602, 5.491, 10.387], [0.362, 2.833, 12.154], [1.483, 3.366, 7.903], [5.571, 7.804, 16.935], [4.267, 8.532, 10.702], [7.69, 1.293, 11.38], [3.872, 5.073, 11.042], [8.346, 4.826, 5.432], [8.579, 9.394, 20.195], [3.274, 5.662, 22.36], [10.273, 0.411, 22.357], [8.637, 6.946, 20.559], [6.772, 8.189, 22.17], [9.319, 3.783, 18.012], [1.257, 4.184, 19.684], [3.211, 8.353, 20.092], [3.664, 9.945, 18.919], [10.27, 1.434, 18.46], [1.482, 9.482, 20.287], [10.274, 4.188, 23.746], [1.638, 6.959, 20.473], [8.522, 2.894, 24.117], [8.524, 1.573, 20.434], [1.523, 1.524, 22.64], [2.92, 1.943, 18.428], [5.022, 8.146, 24.126], [3.274, 4.186, 23.743], [2.026, 10.205, 16.874], [5.025, 1.523, 22.64], [10.362, 6.652, 18.55], [1.466, 1.769, 20.502], [7.881, 9.569, 16.867], [3.272, 2.935, 22.157], [8.615, 10.64, 18.669], [6.26, 4.024, 18.572], [1.527, 5.334, 24.177], [3.273, 0.408, 22.354], [8.523, 6.78, 22.657], [1.522, 2.894, 24.111], [7.406, 5.381, 16.858], [1.794, 5.773, 18.536], [8.524, 10.59, 24.174], [10.274, 5.664, 22.364], [6.913, 8.109, 20.146], [10.272, 9.443, 23.753], [1.533, 0.327, 18.776], [3.002, 7.79, 15.381], [5.023, 2.893, 24.112], [10.266, 2.939, 22.159], [5.485, 5.688, 17.676], [5.024, 5.333, 24.176], [10.327, 8.172, 19.986], [10.264, 8.19, 22.171], [8.521, 8.147, 24.132], [10.322, 9.467, 18.395], [6.772, 2.937, 22.158], [6.384, 9.601, 18.854], [8.523, 1.527, 22.643], [6.925, 2.854, 20.023], [5.026, 6.775, 22.654], [6.775, 4.186, 23.745], [7.112, 1.655, 18.243], [4.978, 2.09, 20.28], [3.014, 7.459, 18.231], [3.516, 8.913, 16.835], [3.273, 9.442, 23.749], [6.775, 5.662, 22.362], [1.524, 10.589, 24.171], [10.114, 2.979, 19.835], [5.022, 10.589, 24.172], [1.521, 8.147, 24.124], [8.525, 5.335, 24.178], [5.089, 3.213, 14.851], [3.076, 3.144, 19.968], [6.774, 9.441, 23.752], [8.475, 4.179, 20.316], [1.524, 6.776, 22.654], [6.774, 0.409, 22.357], [3.271, 8.187, 22.169], [4.983, 7.435, 20.552], [2.812, 5.872, 15.139], [4.674, 2.371, 16.496], [4.836, 1.2, 18.08], [5.198, 10.208, 16.62], [3.702, 4.853, 18.964], [7.369, 6.673, 14.288], [7.735, 0.498, 13.976], [7.586, 3.41, 16.982], [4.756, 5.118, 15.884], [8.579, 5.593, 18.768], [-0.022, 8.26, 15.754], [1.112, 6.094, 13.995], [6.852, 6.685, 18.851], [1.352, 2.466, 15.601], [1.795, 5.239, 16.684], [7.011, 3.098, 15.092]]}, "run_times": ["melt and quench of 2 cells with the learned potential PET-MAD, 64 runs (160 atoms): 2,066 to 4,854 s each on 4 vCPUs (AMD EPYC, Intel Xeon).", "r²SCAN relaxation, 127 runs (160 atoms): 124 to 1,353 s each on 16 vCPUs (AMD EPYC, Intel Xeon).", "HSE06 single point, 4 runs (160 atoms): 469 to 1,361 s each on 16 vCPUs (AMD EPYC, Intel Xeon)."]}